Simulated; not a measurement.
{"formula": "Sc2MgSnN", "space_group": "P4/mmm", "property": "relaxed structure and formation energy", "method": {"name": "r²SCAN", "program": "dft", "known_error": "On compounds other than oxides and halides in our tests, it missed measured formation enthalpies by 0.06 eV per atom and volumes by 1.6% on average. Its competing phases and elements may have used any of our builds. Put on one zero, their energies agreed within 0.13 meV per atom in nine of ten, but about one magnetic run in fifty ended in another state."}, "notes": ["A learned potential took the relaxation's first steps, and DFT finished it. No distortion of lower symmetry was looked for, except any that an order of spins or orbitals brings, so the crystal may be unstable against one.", "The values with spin–orbit coupling rest on a further run, with no atom moved. All the others leave it out.", "The hull is built from a list of measured and predicted phases of these elements, in the same method. Most of those were relaxed by a learned potential and then loosely by DFT, which in a few left the potential's cell as it was.", "In our tests the cohesive energies of 22 transition metals missed by 0.4 eV per atom on average, and a compound carries its elements' errors in proportion.", "The states at the Fermi level are averaged over about 0.1 eV.", "Our list of phases has no other structure of this formula, so none was compared."], "values": {"formation_energy_eV_per_atom": -1.102, "energy_above_hull_meV_per_atom": 88, "cohesive_energy_eV_per_atom": 4.67, "band_gap_eV": 0.0, "states_at_fermi_level_per_eV_per_atom": 0.41, "unenhanced_sommerfeld_coefficient_mJ_per_K2_per_mol_of_atoms": 0.96, "density_g_per_cm3": 4.78, "volume_Å3_per_atom": 17.17, "magnetic_order": "none", "formation_energy_with_spin_orbit_eV_per_atom": -1.103, "band_gap_with_spin_orbit_eV": 0.0, "states_at_fermi_level_with_spin_orbit_per_eV_per_atom": 0.41, "dimensions_of_bonding": 3, "is_polar": false, "nearest_neighbours_Å": {"Mg–N": 2.17, "Sc–N": 2.23, "Sc–Sn": 3.11}, "neighbours": {"Sc": "2 N at 2.23 Å (180° apart), 4 Mg at 3.11 Å, 4 Sn at 3.11 Å and 4 Sc at 3.15 Å", "Mg": "2 N at 2.17 Å (180° apart), 8 Sc at 3.11 Å and 4 Sn at 3.15 Å", "Sn": "8 Sc at 3.11 Å and 4 Mg at 3.15 Å [cuboctahedron]", "N": "2 Mg at 2.17 Å and 4 Sc at 2.23 Å [NMg₂Sc₄ octahedron]"}, "lowest_mixture_of_other_formulas": [{"formula": "ScMgSn", "space_group": "I4/mmm", "share_of_atoms": 0.6, "formation_energy_eV_per_atom": -0.531, "structure_is_from": "our own calculations"}, {"formula": "ScN", "space_group": "Fm-3m", "share_of_atoms": 0.4, "formation_energy_eV_per_atom": -2.18, "structure_is_from": "the Materials Project"}], "energy_above_that_mixture_meV_per_atom": 88}, "structure": {"cell": {"a": 4.45, "c": 4.334}, "sites": [["Sc", "2e", 0, 0.5, 0.5], ["Mg", "1a", 0, 0, 0], ["Sn", "1c", 0.5, 0.5, 0], ["N", "1b", 0, 0, 0.5]], "relaxed_in": "r²SCAN", "before_relaxation": {"source": "a calculated one from the Alexandria database", "space_group": "P4/mmm", "cell": {"a": 4.471, "c": 4.361}, "sites": [["Sc", "2e", 0, 0.5, 0.5], ["Mg", "1a", 0, 0, 0], ["Sn", "1c", 0.5, 0.5, 0], ["N", "1b", 0, 0, 0.5]]}}, "notes_on_the_results": {"notes": ["The formation energy is relative to hcp Sc (ferromagnetic in r²SCAN, unlike the real metal; the moments lower that metal by about 40 meV per Sc atom), hcp Mg, grey Sn and N₂ molecules.", "No lower state came from starting with parallel or opposed spins."]}, "run_times": {"relaxation_and_ground_state": ["The learned potential PET-MAD, first guess at the structure, which DFT may not use (5 atoms): 16 s on 4 vCPUs (AMD EPYC).", "r²SCAN single point, 13 runs: from 6 s (5 atoms, 360 k-points, light settings) to 25 s (10 atoms, 180 k-points, spin-polarised, light settings) on 4 vCPUs (Intel Xeon), summing to 2.6 min.", "r²SCAN relaxation (5 atoms, 432 k-points, 5 steps): 22 s on 4 vCPUs (Intel Xeon).", "r²SCAN single point with band energies (5 atoms, 500 k-points, bands at 249 k-points): 13 s on 4 vCPUs (Intel Xeon).", "r²SCAN single point with density of states (5 atoms, 250 k-points, 2,000-point k-mesh for the density of states): 13 s on 4 vCPUs (Intel Xeon).", "r²SCAN+SOC single point with density of states (5 atoms, 250 k-points, 2,000-point k-mesh for the density of states): 12 s on 16 vCPUs (Intel Xeon).", "Together these used 18 vCPU-minutes."]}}